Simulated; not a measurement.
{"formula": "PbBi2Te2Se2", "space_group": "R-3m", "property": "spin–orbit splittings at the band edges", "method": {"name": "r²SCAN with spin–orbit coupling", "program": "dft", "known_error": "In our tests on 11 semiconductors with no atom heavier than tellurium, r²SCAN's split-off energies were typically 5% under the measured ones (in Carrier and Wei, arXiv:cond-mat/0403409), while its gaps are usually too narrow, and its spin splittings have had only one test against measurement (Sakano et al., arXiv:1205.3005)."}, "notes": ["The bands, and so the gap, were made self-consistent with spin–orbit coupling, with no atom moved.", "The crystal has an inversion, which with time reversal keeps every level twofold, so no band's spins are split.", "Coordinates of k are in the reciprocal axes of the conventional cell.", "The remaining notes are on the crystal's structure and ground state.", "The ground state's two gaps alone don't show whether spin–orbit coupling has inverted the bands.", "Without spin–orbit coupling, the gap in r²SCAN+rVV10 of a compound of Pb, Bi or Po can be far wider than the real one, as it is in PbTe and Bi₂Te₃.", "With spin–orbit coupling a gap in r²SCAN+rVV10 is usually too narrow, unless the bands are inverted, so it needn't be nearer the real one than the gap without."], "caution": "Some of these results are doubtful; see the notes after them.", "structure": {"cell": {"a": 4.313, "c": 41.543}, "sites": [["Pb", "3a", 0, 0, 0], ["Bi", "6c", 0, 0, 0.4209], ["Te", "6c", 0, 0, 0.1295], ["Se", "6c", 0, 0, 0.2904]], "relaxed_in": "r²SCAN+rVV10", "starting_structure": "a guess, made by putting other elements into another crystal's structure, and relaxing or resizing it with learned potentials"}, "values": {"r²SCAN_gap_without_the_coupling_eV": 0.6, "r²SCAN_gap_with_the_coupling_eV": 0.16, "valence_top_at": "zone-boundary point k = (0, 0, 1.5)", "conduction_bottom_at": "zone-boundary point k = (0, 0, 1.5)", "valence_spin_splitting_meV": 0, "valence_spin_splitting_coefficient_α_eV_Å": 0, "conduction_spin_splitting_meV": 0, "conduction_spin_splitting_coefficient_α_eV_Å": 0}, "ground_state": {"method": "r²SCAN+rVV10", "program": "dft", "energy_above_hull_meV_per_atom": 0, "magnetic_order": "none"}, "notes_on_the_results": {"notes": ["In so narrow a gap the coupling may have inverted the bands, which this calculation doesn't check.", "Without the coupling, neither edge is a threefold level that lies clear of the other bands, so no split-off energy is given."]}, "run_times": {"this_property": ["r²SCAN single point, 2 runs (7 atoms): 8 s (196 k-points) and 9 s (49 k-points) on 4 vCPUs.", "r²SCAN single point with band energies, 2 runs (7 atoms, 49 k-points): 10 s (bands at 42 k-points) and 19 s (bands at 40 k-points) on 4 vCPUs.", "r²SCAN+SOC single point with band energies (7 atoms, 49 k-points, with a search for the band edges over many further k-points): 13 s on 16 vCPUs (AMD EPYC).", "Together these used 6.5 vCPU-minutes."]}}